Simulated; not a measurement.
{"formula": "YCuO2", "space_group": "P6_3/mmc", "property": "electronic permittivity and Born charges", "method": {"name": "HSE06 perturbation theory, with the ions held, on the structure from r²SCAN", "program": "dft", "known_error": "In our tests of HSE06 on 19 crystals without moments, the electronic permittivity was typically 2% from the measured one, and at worst 35% too low."}, "notes": ["The indices and the reflectance, at normal incidence, hold well below the gap and above the vibrations, and the polarisability is by Clausius and Mossotti's relation. A single permittivity is a mean over directions, and the single index and the reflectance follow from the mean electronic permittivity. The principal indices are listed lowest first, and the birefringence is their spread.", "Tensors have x along a and y in the plane of a and b, and a Born tensor is that of the atom at its site's listed position, with a row for each direction of the field.", "The structure's stability wasn't tested in HSE06.", "The remaining notes are on the crystal's structure and ground state.", "r²SCAN binds monovalent Cu in oxides too weakly against divalent Cu and the metal, by about 0.1 eV for each Cu atom in our test against measurement. So it makes Cu₂O unstable against CuO and Cu, though the real one is stable.", "r²SCAN puts Cu's and Ag's filled d levels too high, so such a compound's gap is typically 0.8 to 1.5 eV too narrow, and can close."], "structure": {"cell": {"a": 3.533, "c": 11.329}, "sites": [["Y", "2a", 0, 0, 0], ["Cu", "2c", "1/3", "2/3", 0.25], ["O", "4f", "1/3", "2/3", 0.0904]], "relaxed_in": "r²SCAN", "starting_structure": "a calculated one from the Materials Project"}, "values": {"electronic_permittivity": 4.08, "refractive_index": 2.02, "principal_refractive_indices": [1.929, 2.065, 2.065], "birefringence": 0.136, "reflectance_below_the_gap": 0.114, "electronic_polarisability_Å3_per_formula_unit": 7.41, "electronic_permittivity_tensor": [[4.26, 0, 0], [0, 4.26, 0], [0, 0, 3.72]], "born_charges_e": [{"site": "Y", "mean": 3.82, "tensor": [[4.15, 0, 0], [0, 4.15, 0], [0, 0, 3.17]]}, {"site": "Cu", "mean": 0.46, "tensor": [[0.03, 0, 0], [0, 0.03, 0], [0, 0, 1.3]]}, {"site": "O", "mean": -2.14, "tensor": [[-2.09, 0, 0], [0, -2.09, 0], [0, 0, -2.24]]}]}, "ground_state": {"method": "r²SCAN", "program": "dft", "energy_above_hull_meV_per_atom": 20, "magnetic_order": "none"}, "run_times": {"this_property": ["HSE06 single point (8 atoms, 32 k-points): 7 s on 16 vCPUs (AMD EPYC).", "HSE06 DFPT permittivity and Born charges with their ground state (8 atoms, 32 k-points, 72-point k-mesh for the field's response in a reduced basis, 32-point k-mesh for the exact exchange in that response): 6.2 min on 16 vCPUs (AMD EPYC).", "Together these used 1.7 vCPU-hours."]}}